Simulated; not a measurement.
{"formula": "YNi4B", "space_group": "P6/mmm", "property": "surface energy and work function", "of": {"face": "(1 0 -1 1)", "termination": "half a plane of Y, with Ni at 0.61 Å beneath it as cut"}, "method": {"name": "r²SCAN on a slab", "program": "dft", "known_error": "In our r²SCAN tests, work functions were 0.2 eV too low on average and up to 0.7 (37 faces of 16 crystals), and five elements' mean surface energies within 21% of measurement; compounds' are untested."}, "notes": ["The slab has no spin, so any moment that Ni would take up at the face is left out.", "The surface stress is rough: in our test on one face of a metal, it went from 0.8 to 1.9 N/m with the mesh and the thickness.", "The cut leaves half of one plane on each side, and a face that ends in a whole plane can have very different values.", "The cut breaks 29.9 Y–Ni (2.86 to 3.19 Å), 24.9 Ni–Ni (2.46 to 2.86 Å), 7.5 Y–B (2.86 Å), 5.0 Ni–B (2.02 Å) and 2.5 Y–Y (3.44 Å) bonds per nm², for the two new faces together.", "The slab is bare and stoichiometric. A learned potential (PET-OMat) chose its cut and starting positions, from which r²SCAN relaxed it. A reconstruction may have been missed, and no other thickness was tried."], "values": {"surface_energy_J_per_m2": 2.16, "work_function_eV": 3.73, "tensile_surface_stress_averaged_over_directions_N_per_m": 1.7, "outer_atoms_move_out_from_slab_middle_A": {"Y": -0.04}}, "structure": {"cell": {"a": 4.946, "c": 6.882}, "sites": [["Y", "1a", 0, 0, 0], ["Y", "1b", 0, 0, 0.5], ["Ni", "2c", "1/3", "2/3", 0], ["Ni", "6i", 0.5, 0, 0.2918], ["B", "2d", "1/3", "2/3", 0.5]], "relaxed_in": "r²SCAN", "starting_structure": "a calculated one from the Materials Project", "slab": {"atoms": 72, "thickness_A": 10.9, "surface_cell": {"a": 8.47, "b": 9.89, "gamma": 107.0}}}, "ground_state": {"method": "r²SCAN", "program": "dft", "energy_above_hull_meV_per_atom": 0, "magnetic_order": "none"}, "notes_on_the_results": {"notes": ["Another cut of this face gives 2.18 J/m², as the mean of its two sides."]}, "run_times": {"this_property": ["The learned potential PET-OMat, first guess at the structure, which DFT may not use (12 atoms): 12 s on 4 vCPUs (AMD EPYC).", "The learned potential PET-OMat, screening and relaxations of candidate slabs, 3 runs (at most 112 atoms): from 63 s (1 face) to 2.9 min (12 faces) on 16 vCPUs (AMD EPYC), summing to 5.1 min.", "r²SCAN relaxation in a fixed cell, 4 runs (cell with vacuum): from 17 s (24 atoms, 64 k-points, 4 steps) to 2.4 min (72 atoms, 20 k-points, 5 steps) on 16 vCPUs (AMD EPYC), summing to 5.2 min.", "r²SCAN single point, 3 runs: from 23 s (12 atoms, 1,210 k-points) to 2.2 min (12 atoms, 1,408 k-points) on 4 vCPUs (AMD EPYC), summing to 3.5 min.", "r²SCAN single point, 5 runs: from 62 s (12 atoms, 2,178 k-points) to 2.5 min (72 atoms, 42 k-points, cell with vacuum) on 16 vCPUs (AMD EPYC), summing to 7.9 min.", "Together these used 5.1 vCPU-hours.", "These runs were for 4 cuts of its faces together."]}}